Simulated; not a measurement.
{"fragment": "CHCCHCHCO", "formula": "C5H3O", "face": "Pt(111)", "about": "Part of a network of reactions for the thermal atomic layer deposition of Pt on itself. The slab was cut from the crystal at rev-vdW-DF2's lattice (a = 3.954 Å), and is 6.8 Å thick, with its lowest 50% of atoms held. In rev-vdW-DF2's tests of this slab with Cl, CO and an adatom, a finer k-mesh than the energies' moved an energy of adsorption by up to 0.02 eV (1.5%), a wider cell (where the site was the same) by 0.03 eV (1.7%), and more held layers by 0.04 eV (2.7%), where the percentages are of those energies' mean size.", "method": "Plane-wave PAW DFT. rev-vdW-DF2 made the structures and vibrations, from starts that learned potentials proposed, and r²SCAN+rVV10, optB88-vdW and RPBE are single points on those structures. optB88-vdW is close kin to rev-vdW-DF2, so their agreement shows little, and RPBE has no dispersion, so it binds large fragments too weakly. A star marks what is adsorbed. Each fragment is alone in its cell on a clean face, where a film that grows is crowded and rough. Energies are electronic, with no zero-point energy unless they say so. The slab is Pt76, with its lowest 38 atoms held, in a cell of 1.29 nm² by 25 Å, with a dipole correction. Its k-mesh is 2×2 shifted for structures and 3×3 shifted for energies, which are extrapolated from a Gaussian smearing of 0.2 eV. Each energy had a search for lower electronic states. rev-vdW-DF2's also tested for a magnet, and the other methods have spin only where it found one. Free molecules and solids were relaxed in rev-vdW-DF2 too, in cells and meshes of their own, and each method has one cutoff for them and the slab. Atoms count as bonded within 1.22 times the sum of their covalent radii plus 0.1 Å, and hollows of different stacking aren't told apart. Wavenumbers are with the slab held still, so by the reduced mass the stretch of a bond to one of its atoms is too low, by up to about half where that atom is much the lighter.", "search": "The learned potential PET-MAD relaxed 112 starts, which were made by docking it at random sites. It then tried 96 changes to the lowest. Another learned potential relaxed 144 more starts. DFT relaxed 3 of the proposed structures.", "known_errors": ["Against 9 binding energies of H, O and small molecules on Ru, Rh and Ir, derived from measurements, the mean absolute error was 0.33 eV (29% of the mean size) in rev-vdW-DF2, 0.49 (43%) in r²SCAN+rVV10, 0.33 (29%) in optB88-vdW and 0.29 (25%) in RPBE. In rev-vdW-DF2, all of them were too strong. RPBE's error is mostly that of NH₃ and two alkanes, which it binds too weakly or not at all. In rev-vdW-DF2, 7 differences between them of over 0.2 eV (0.61 on average) were 25% off, and 100% had the right sign. So rev-vdW-DF2 missed our pass mark (0.2 eV and 25%, with differences under 50% off and 85% right in sign). Trends between faces are barely tested. No measured case had a halogen, a precursor or a large ligand, or was on Mo or a compound.", "A random 75 early fragments were searched again, about three times as hard and from another seed. In rev-vdW-DF2 that found a state over 0.1 eV lower (3% of a mean formation energy) in 6 of them, by at most 0.8 eV. The larger ones among them had had about 50 to 65 starts on PET-MAD, where later ones have 112."], "first_starts_that_became_something_else_on_PET-MAD": {"cyclo[C(O)CHCCHCH]*": 1}, "formation_energy_eV": {"reaction": "5 CH4(g) + H2O(g) → CHCCHCHCO* + 9.5 H2(g)", "rev-vdW-DF2": 5.56, "r²SCAN+rVV10": 5.97, "optB88-vdW": 5.65, "RPBE": 7.56, "range": "2.00 eV, 32% of their mean size (0.41 eV without RPBE)", "signs": "agree"}, "in_rev-vdW-DF2": {"bonded": "C to 2 Pt (×2); C to 1 Pt (×3)", "bonds_to_the_slab_Å": {"C1–Pt(s)": [2.03, 2.13], "C3–Pt(s)": [2.0, 2.24], "C4–Pt(s)": [2.23], "C6–Pt(s)": [2.16], "C8–Pt(s)": [1.99]}, "own_bonds_Å": {"C1–H2": 1.1, "C1–C3": 1.42, "C3–C4": 1.46, "C4–H5": 1.1, "C4–C6": 1.43, "C6–H7": 1.09, "C6–C8": 1.51, "C8–O9": 1.2}, "bader_charge_e": -0.13, "bader_charges_e": {"C1": -0.13, "H2": 0.1, "C3": -0.13, "C4": -0.02, "H5": 0.08, "C6": -0.04, "H7": 0.1, "C8": 0.96, "O9": -1.04}, "work_function_eV": {"clean": 5.95, "with_it": 5.42}, "d_band_centre_of_the_bonded_atoms_when_clean_eV": -2.18, "largest_move_of_a_slab_atom_Å": 0.28, "wavenumbers_cm-1": "62 163 223 288 308 344 374 437 463 475 567 619 684 772 825 877 910 996 1053 1151 1245 1299 1376 1720 3034 3039 3052", "poses_and_their_eV_above_it_on_the_structures_mesh": [["C to 2 Pt (×2); C to 1 Pt (×3)", 0.0], ["C to 2 Pt (×2); C to 1 Pt (×3)", 0.22], ["C to 2 Pt (×2); C to 1 Pt; O to 1 Pt", 0.31]], "structure_Å": "C1 0.00 0.00 1.61; H2 -0.36 0.52 2.51; C3 0.15 -1.40 1.48; C4 -0.61 -2.48 2.10; H5 -1.51 -2.20 2.66; C6 -0.20 -3.85 2.18; H7 -0.81 -4.51 2.80; C8 1.23 -4.30 2.07; O9 1.96 -4.51 3.00; Pt(s) 1.03 1.00 0.18; Pt(s) -1.33 -0.55 0.04; Pt(s) 1.46 -1.77 0.02; Pt(s) -1.02 -3.57 0.20; Pt(s) 1.67 -4.57 0.15"}, "run_times": ["a search for a fragment's poses with the learned potential PET-MAD (85 atoms): 1,130 s on 16 vCPUs (Intel Xeon).", "relaxations with a learned potential, and not DFT (85 atoms): 22 s on one shared H100.", "rev-vdW-DF2 relaxation of a slab, 4 runs (76 to 85 atoms): 84 to 259 s each on 16 vCPUs (AMD EPYC, Intel Xeon).", "rev-vdW-DF2 single point on a slab, with a search for lower electronic states, 3 runs (76 to 85 atoms): 26 to 790 s each on 16 vCPUs (AMD EPYC, Intel Xeon).", "r²SCAN+rVV10 single point on a slab, with a search for lower electronic states, 2 runs (76 to 85 atoms): 201 to 852 s each on 16 vCPUs (AMD EPYC, Intel Xeon).", "optB88-vdW single point on a slab, with a search for lower electronic states, 2 runs (76 to 85 atoms): 106 to 118 s each on 16 vCPUs (AMD EPYC).", "RPBE single point on a slab, with a search for lower electronic states, 2 runs (76 to 85 atoms): 55 to 88 s each on 16 vCPUs (AMD EPYC, Intel Xeon).", "rev-vdW-DF2 force constants of an adsorbate by finite differences in the DFT code, 2 runs (85 atoms): 595 to 735 s each on 16 vCPUs (AMD EPYC)."]}